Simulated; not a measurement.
{"material": "Hf0.5Zr0.5O2 with Ca on 3.12% of the cation sites and compensating vacancies on 1.56% of the O sites, as a (111) film at +3% biaxial strain", "wanted": "its permittivity, stiffness and piezoelectric constants", "series": ["Hf0.5Zr0.5O2 with 1 X on cation sites and 1 anion vacancy, in a cell of 32 formula units, as a (111) film at +3% strain: the element X changes", "Hf0.5Zr0.5O2 with 1 Ca on cation sites and 1 anion vacancy, in a cell of 32 formula units, as a (111) film: the strain changes", "Fluorite oxides with 1 Ca on cation sites and 1 anion vacancy, in a cell of 32 formula units, as a (111) film at +3% strain: the host changes"], "method": "Plane-wave PAW DFT in our DFT code, at 0 K, in a neutral periodic cell of 32 formula units, Zr16Hf15CaO63, with a smooth cutoff centred at 570 eV (510 in HSE06). Structures were searched with the learned potential PET-MAD, and relaxed on the forces of r²SCAN+rVV10. The cations are in one fixed quasi-random arrangement. Vacancies and guest anions are on the lowest sites that a search of each stress-free phase found. The search for the tetragonal phase leans against forms in which Hf and Zr lose their eighth bond, so such a form can lie lower. The film is a bulk cell with no surfaces, whose plane is held at this strain from the same composition's stress-free polar phase (positive is tensile). It can stretch and shear out of that plane. The other phases are clamped to that plane, each in the lowest of the orientations that fit it best. One that wasn't found may last in an orientation that fits less well. Values in r²SCAN, PBEsol and LDA are each relaxed again in that functional, on its own lattice. Gaps are between the last filled and the first empty level on four k-points that include Γ, after a search for lower electronic states, and HSE06's are on the r²SCAN+rVV10 structures. Optical permittivities and Born charges are by perturbation theory, on k-points that our DFT code refines. The ions' harmonic response, the stiffness and the Berry phases are by finite differences on the k-point (¼, ¼, ¼).", "definitions": "Permittivities are relative and at fixed strain, stiffnesses are at fixed field, and piezoelectric constants are the proper ones. All are those of one domain, with no part from moving walls, hopping defects or a change of phase. Axes 1, 2 and 3 are x, y and z, which lie along or near each cell's a, b and c. In the polar phase a is the long axis, and c points along the polarisation as counted from the fluorite structure. The tetragonal phase has a cell like the fluorite's, and its fourfold axis is that of its largest shift, which is usually a. d33f is along the normal of the film, with the plane across it clamped. A mean is a third of the trace. Stiffnesses are the slopes of the stress in the strained state, and C13 is that of σ3. The effective polar frequency is that at which one vibration with all the Born charges' strength would give the ions' part of the permittivity. The shifts are means along axis 3, for a field or a strain along it, and linearity is tested only there. Coordinations are Hoppe's effective ones.", "known_errors": ["Mean errors of r²SCAN+rVV10 against measurements at room temperature, with marks that were set beforehand: monoclinic and polar fluorites' static permittivity, 17% on 4 values (mark 25%); bulk yttria-stabilised zirconia's static permittivity, 21% on 4 values (mark 20%) and 44% on 1 change with doping, which misses; doped tetragonal and cubic films' static permittivity, 41% on 6 values (mark 25%), which misses; yttria-stabilised zirconia's optical permittivity, 9% on 1 value (mark 10%).", "For HfO2 and its alloys alone, the sizes were off by these amounts: static permittivity −31 to +145% (8 values).", "For ZrO2 and its alloys alone, the sizes were off by these amounts: static permittivity −11 to +27% (6 values); optical permittivity +9% (1 value).", "Laboratories differ by up to about half on these permittivities. Stiffnesses, piezoelectric constants, strained films and uncompensated vacancies weren't checked against measurements.", "Against denser k-meshes, in one or two doped cells, the semilocal permittivities, stiffnesses and e33 moved by 0.2% at most, and the shears' e by under 2%, but the one k-point splits tetragonal HfO2's two equal principal values by up to 6%.", "In 16 polar cells VASP, along our DFT code's patterns of shifts, differed on average by 2.9% in the ions' part of ε33, 3.7% in e33 and 0.6% in C33.", "In 3 doped hafnias, the standard deviation between two or three quasi-random arrangements was 0 to 2% in the monoclinic phase's mean static permittivity, 1 to 5% in the polar one's, 18 to 39% in the tetragonal one's and 7 to 43% in e33.", "In 5 doped zirconias, the standard deviation between two or three quasi-random arrangements was 0 to 1% in the monoclinic phase's mean static permittivity, 1 to 10% in the polar one's, 2 to 7% in the tetragonal one's and 3 to 32% in e33."], "phases": {"polar orthorhombic (Pca2₁)": {"mean_static_permittivity": {"r²SCAN+rVV10": 28.2, "r²SCAN": 29.9, "PBEsol": 30.1, "LDA": 27.5}, "static_permittivity_normal_to_the_film": {"r²SCAN+rVV10": 26.9, "r²SCAN": 28.2, "PBEsol": 28.9, "LDA": 26.2}, "static_permittivity_11_22_33": {"r²SCAN+rVV10": [22.0, 30.0, 32.7], "r²SCAN": [22.2, 31.9, 35.7], "PBEsol": [23.5, 32.5, 34.4], "LDA": [22.4, 29.6, 30.6]}, "mean_optical_permittivity": {"r²SCAN+rVV10": 4.82, "r²SCAN": 4.78, "PBEsol": 5.24, "LDA": 5.25}, "e33_C_per_m2": {"r²SCAN+rVV10": -1.27, "r²SCAN": -1.56, "PBEsol": -1.22, "LDA": -1.09}, "e31_C_per_m2": {"r²SCAN+rVV10": -2.64, "r²SCAN": -3.68, "PBEsol": -2.49, "LDA": -1.69}, "e32_C_per_m2": {"r²SCAN+rVV10": -1.98, "r²SCAN": -2.38, "PBEsol": -1.95, "LDA": -1.57}, "e15_C_per_m2": {"r²SCAN+rVV10": -0.4, "r²SCAN": -0.54, "PBEsol": -0.38, "LDA": -0.24}, "e24_C_per_m2": {"r²SCAN+rVV10": 0.82, "r²SCAN": 0.76, "PBEsol": 0.9, "LDA": 0.93}, "d33f_pm_per_V": {"r²SCAN+rVV10": 2.46, "r²SCAN": 2.6, "PBEsol": 3.66, "LDA": 2.54}, "C11_C22_C33_GPa": {"r²SCAN+rVV10": [242, 363, 368], "r²SCAN": [177, 349, 355], "PBEsol": [232, 348, 353], "LDA": [299, 377, 378]}, "C23_C13_C12_GPa": {"r²SCAN+rVV10": [109, 62, 86], "r²SCAN": [98, 33, 56], "PBEsol": [106, 62, 85], "LDA": [120, 90, 114]}, "C44_C55_C66_GPa": {"r²SCAN+rVV10": [71, 44, 84], "r²SCAN": [68, 25, 74], "PBEsol": [65, 39, 77], "LDA": [72, 56, 91]}, "gap_eV": {"r²SCAN+rVV10": 4.03, "r²SCAN": 4.07, "PBEsol": 3.6, "LDA": 3.6, "HSE06": 5.16}, "lattice_constants_A": {"r²SCAN+rVV10": [5.316, 5.111, 5.128], "r²SCAN": [5.336, 5.123, 5.141], "PBEsol": [5.306, 5.105, 5.119], "LDA": [5.253, 5.068, 5.077]}, "what_explains_them_in_r²SCAN+rVV10": {"angles_deg": [92.2, 92.3, 92.0], "volume_per_cation_site_A3": 34.75, "density_g_per_cm3": 7.742, "by_element": {"Ca": {"coordination": 5.9, "bond_A": 2.327, "bader_charge_e": 1.59, "mean_born_charge_e": 2.52, "shift_against_O_pm_per_MV_per_cm": 1.25, "shift_against_O_pm_per_percent_of_strain": -1.63}, "Hf": {"coordination": 6.5, "bond_A": 2.137, "bader_charge_e": 2.73, "mean_born_charge_e": 5.21, "shift_against_O_pm_per_MV_per_cm": 1.17, "shift_against_O_pm_per_percent_of_strain": -1.01}, "Zr": {"coordination": 6.4, "bond_A": 2.152, "bader_charge_e": 2.69, "mean_born_charge_e": 5.3, "shift_against_O_pm_per_MV_per_cm": 1.28, "shift_against_O_pm_per_percent_of_strain": -0.9}, "O": {"coordination": 3.3, "bond_A": 2.149, "bader_charge_e": -1.36, "mean_born_charge_e": -2.63}}, "mean_stress_in_the_plane_GPa": 8.5, "anions'_mean_polar_shift_A": 0.233, "vacancies'_and_guest_anions'_sites": [{"what": "anion vacancy", "bonded_sites": ["Ca", "Hf", "Zr"], "nearest_dopant_A": 2.0}], "effective_polar_frequency_per_cm": 264, "ions'_part_of_the_permittivity_33": {"linear": 27.9, "between fields of ±1 MV/cm": 28.0}, "with_the_ions_clamped": {"e33_C_per_m2": 0.56, "C33_GPa": 412}, "ions'_part_of_e33_C_per_m2": {"linear": -1.83, "between strains of ±0.5%": -1.83}}}, "tetragonal (P4₂/nmc)": {"not_found": "It distorted past our own limits for counting it as that phase. It ended 0.30 Å rms from the pure tetragonal phase, with 0 atoms over 0.7 Å from its sites, and 41% of the way to the polar phase."}, "monoclinic (P2₁/c)": {"orientation": "It has its long axis (when stress-free) at about 55° to the film's normal, its twofold axis at about 55° to the film's normal and the normal within its obtuse angle.", "mean_static_permittivity": {"r²SCAN+rVV10": 19.7, "r²SCAN": 20.1, "PBEsol": 20.7, "LDA": 19.5}, "static_permittivity_normal_to_the_film": {"r²SCAN+rVV10": 20.2, "r²SCAN": 20.6, "PBEsol": 21.1, "LDA": 19.9}, "static_permittivity's_principal_values": {"r²SCAN+rVV10": [16.3, 20.7, 22.1], "r²SCAN": [16.4, 21.1, 22.8], "PBEsol": [16.8, 21.8, 23.3], "LDA": [16.1, 20.6, 21.8]}, "mean_optical_permittivity": {"r²SCAN+rVV10": 4.79, "r²SCAN": 4.76, "PBEsol": 5.2, "LDA": 5.21}, "gap_eV": {"r²SCAN+rVV10": 4.02, "r²SCAN": 4.14, "PBEsol": 3.64, "LDA": 3.55, "HSE06": 5.17}, "lattice_constants_A": {"r²SCAN+rVV10": [5.154, 5.347, 4.989], "r²SCAN": [5.175, 5.355, 5.003], "PBEsol": [5.146, 5.344, 4.979], "LDA": [5.095, 5.308, 4.938]}, "what_explains_them_in_r²SCAN+rVV10": {"angles_deg": [91.0, 95.9, 91.2], "volume_per_cation_site_A3": 34.17, "density_g_per_cm3": 7.873, "by_element": {"Ca": {"coordination": 5.9, "bond_A": 2.288, "bader_charge_e": 1.57, "mean_born_charge_e": 2.57, "shift_against_O_pm_per_MV_per_cm": 0.63}, "Hf": {"coordination": 6.6, "bond_A": 2.127, "bader_charge_e": 2.72, "mean_born_charge_e": 5.17, "shift_against_O_pm_per_MV_per_cm": 0.57}, "Zr": {"coordination": 6.6, "bond_A": 2.141, "bader_charge_e": 2.68, "mean_born_charge_e": 5.24, "shift_against_O_pm_per_MV_per_cm": 0.62}, "O": {"coordination": 3.4, "bond_A": 2.135, "bader_charge_e": -1.35, "mean_born_charge_e": -2.6}}, "mean_stress_in_the_plane_GPa": 0.7, "vacancies'_and_guest_anions'_sites": [{"what": "anion vacancy", "bonded_sites": ["Ca", "Hf", "Zr"], "nearest_dopant_A": 2.0}], "effective_polar_frequency_per_cm": 334, "ions'_part_of_the_permittivity_33": {"linear": 16.1, "between fields of ±1 MV/cm": 16.1}}}}, "changes": {"from": "Hf0.5Zr0.5O2 with Ca on 3.12% of the cation sites and compensating vacancies on 1.56% of the O sites, as a (111) film at 0% biaxial strain", "the polar phase's static permittivity normal to the film": {"r²SCAN+rVV10": 3.5, "r²SCAN": 4.1, "PBEsol": 4.2, "LDA": 2.9, "methods_agree_on_the_sign": "yes"}, "the polar phase's e33, in C/m²": {"r²SCAN+rVV10": 0.1, "r²SCAN": -0.36, "PBEsol": 0.06, "LDA": 0.39, "methods_agree_on_the_sign": "no"}, "the polar phase's d33 with its plane clamped, in pm/V": {"r²SCAN+rVV10": 4.59, "r²SCAN": 4.95, "PBEsol": 5.68, "LDA": 4.17, "methods_agree_on_the_sign": "yes"}}, "r²SCAN+rVV10_structure_of_the_polar_phase": {"cell_A": [[10.627, -0.175, -0.22], [-0.194, 10.218, -0.22], [-0.194, -0.175, 10.252]], "fractional_positions": {"Ca": "0.9930 0.9937 0.9986", "Hf": "0.9828 0.9863 0.5048; 0.0141 0.7565 0.2447; 0.9817 0.4928 0.5021; 0.0139 0.2573 0.7437; 0.7333 0.7582 0.5032; 0.7324 0.2544 0.5030; 0.5162 0.7554 0.7469; 0.5133 0.7553 0.2484; 0.4887 0.4935 0.9985; 0.4811 0.4887 0.4973; 0.5147 0.2571 0.7475; 0.2641 0.9929 0.2539; 0.2373 0.7568 0.0013; 0.2327 0.7568 0.5006; 0.2526 0.2612 0.9893", "Zr": "0.0138 0.7583 0.7503; 0.9854 0.4888 0.9943; 0.9961 0.2618 0.2597; 0.7681 0.9963 0.7534; 0.7694 0.9947 0.2554; 0.7401 0.7633 0.0028; 0.7631 0.4963 0.7507; 0.7660 0.5020 0.2487; 0.7372 0.2591 0.0038; 0.4873 0.9868 0.0010; 0.4828 0.9870 0.5029; 0.5132 0.2554 0.2487; 0.2639 0.9894 0.7560; 0.2664 0.4981 0.7456; 0.2619 0.4930 0.2450; 0.2338 0.2525 0.4977", "O": "0.8590 0.8579 0.8721; 0.8860 0.8593 0.6270; 0.8561 0.8616 0.3815; 0.8823 0.8560 0.1350; 0.9329 0.5949 0.8282; 0.8199 0.5957 0.5754; 0.9320 0.5987 0.3320; 0.8204 0.5982 0.0751; 0.8572 0.3613 0.8745; 0.8870 0.3600 0.6241; 0.8556 0.3595 0.3743; 0.8913 0.3730 0.1277; 0.9244 0.1070 0.8202; 0.8170 0.0935 0.5745; 0.9312 0.0966 0.3416; 0.8404 0.1231 0.1033; 0.6106 0.8922 0.8764; 0.6351 0.8897 0.6259; 0.6074 0.8896 0.3773; 0.6377 0.8975 0.1248; 0.6802 0.6576 0.8231; 0.5705 0.6540 0.5746; 0.6788 0.6591 0.3250; 0.5714 0.6588 0.0779; 0.6102 0.3939 0.8747; 0.6358 0.3896 0.6245; 0.6072 0.3913 0.3770; 0.6390 0.3935 0.1236; 0.6752 0.1554 0.8306; 0.5706 0.1546 0.5793; 0.6772 0.1555 0.3285; 0.5713 0.1557 0.0779; 0.3641 0.8562 0.8762; 0.3851 0.8579 0.6277; 0.3566 0.8580 0.3759; 0.3895 0.8605 0.1268; 0.4347 0.5966 0.8280; 0.3210 0.5957 0.5745; 0.4299 0.5935 0.3246; 0.3193 0.5894 0.0728; 0.3643 0.3614 0.8674; 0.3888 0.3578 0.6203; 0.3532 0.3606 0.3693; 0.3937 0.3613 0.1193; 0.4257 0.1014 0.8346; 0.3176 0.0939 0.5780; 0.4279 0.0969 0.3310; 0.3045 0.0957 0.0798; 0.1238 0.8813 0.8726; 0.1344 0.8925 0.6235; 0.1074 0.8883 0.3780; 0.1435 0.8795 0.1318; 0.1808 0.6498 0.8285; 0.0735 0.6549 0.5785; 0.1817 0.6524 0.3269; 0.0777 0.6446 0.0833; 0.1148 0.3888 0.8750; 0.1370 0.3911 0.6209; 0.1035 0.3941 0.3741; 0.1354 0.3465 0.1217; 0.1718 0.1484 0.8362; 0.0715 0.1553 0.5781; 0.1701 0.1518 0.3183"}}, "run_times": ["one phase's search with PET-MAD, and its r²SCAN+rVV10 relaxations in our DFT code, 3 runs (95 atoms): 472 to 673 s each on 4 vCPUs (AMD EPYC).", "one phase's search with PET-MAD, and its r²SCAN+rVV10 relaxations in our DFT code, 3 runs (95 atoms): 590 to 1,316 s each on 8 vCPUs (AMD EPYC).", "one phase's r²SCAN+rVV10 relaxations in our DFT code as a clamped film, with starts and steps from PET-MAD, 3 runs (95 atoms): 163 to 302 s each on 8 vCPUs (AMD EPYC).", "r²SCAN+rVV10 relaxations and responses to fields and strains, for 2 phases, in our DFT code (95 atoms): 3,058 s on 16 vCPUs (AMD EPYC).", "the phases relaxed again in r²SCAN, in our DFT code, with steps from PET-MAD (95 atoms): 222 s on 8 vCPUs (AMD EPYC).", "r²SCAN relaxations and responses to fields and strains, for 2 phases, in our DFT code (95 atoms): 1,986 s on 16 vCPUs (AMD EPYC).", "the phases relaxed again in PBEsol, in our DFT code, with steps from PET-MAD (95 atoms): 150 s on 8 vCPUs (AMD EPYC).", "PBEsol relaxations and responses to fields and strains, for 2 phases, in our DFT code (95 atoms): 1,176 s on 16 vCPUs (AMD EPYC).", "the phases relaxed again in LDA, in our DFT code, with steps from PET-MAD (95 atoms): 186 s on 8 vCPUs (AMD EPYC).", "LDA relaxations and responses to fields and strains, for 2 phases, in our DFT code (95 atoms): 695 s on 16 vCPUs (AMD EPYC).", "HSE06 single points in our DFT code, with a search for lower electronic states (95 atoms): 32 s on one H200."]}